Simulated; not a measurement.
{"formula": "ZnIn2SnAs4", "space_group": "I-42m", "property": "vacancy", "of": {"defect": "Sn vacancy", "ends_as": "As on Sn's site beside a vacancy of As", "charge": 0}, "method": {"name": "r²SCAN+rVV10 supercell, relaxed in a fixed cell", "program": "dft", "known_error": "In 25 pure metals the vacancy's energy was 0.3 eV from the measured one on average and up to 1.1 eV off, and five vacancies other than O's in compounds with a gap were 0.2 to 1.1 eV too low; no alloy or metallic compound was checked, and of magnetic compounds only two oxides, whose O vacancies were 0.3 and 0.9 eV too high."}, "notes": ["It is in a supercell of 64 atoms that repeats every 11.9 Å.", "In the compound the chemical potential of Sn is at most its element's, and wherever it is lower, the vacancy costs less by as much.", "Only the neutral defect was calculated, though in a crystal with a gap a charged one may cost less.", "The values leave out spin–orbit coupling.", "The remaining notes are on the crystal's structure and ground state.", "The ground state's two gaps alone don't show whether spin–orbit coupling has inverted the bands.", "With spin–orbit coupling a gap in r²SCAN+rVV10 is usually too narrow, unless the bands are inverted, so it needn't be nearer the real one than the gap without."], "caution": "Some of these results are doubtful; see the notes after them.", "structure": {"cell": {"a": 5.955, "c": 11.964}, "sites": [["Zn", "2a", 0, 0, 0], ["In", "4d", 0, 0.5, 0.25], ["Sn", "2b", 0, 0, 0.5], ["As", "8i", 0.2389, 0.2389, 0.1193]], "relaxed_in": "r²SCAN+rVV10", "starting_structure": "a calculated one from the Materials Project"}, "values": {"formation_energy_with_its_atom_put_in_its_element_eV": 2.44, "element_as": "grey Sn (space group Fd-3m)", "change_of_net_moment_muB": 0.0}, "ground_state": {"method": "r²SCAN+rVV10", "program": "dft", "energy_above_hull_meV_per_atom": 6, "magnetic_order": "none"}, "notes_on_the_results": {"notes": ["With no atom moved, it would take 4.50 eV in a run without spin, and perhaps far less with spin.", "Relaxing moves the nearest atoms: 4 As by 0.15 to 2.53 Å inwards. One As atom moves into the empty site and leaves its own, so the defect is an antisite beside a vacancy of As. The distances that shorten by 0.4 Å or more, to under 3.6 Å, are 1 As–As from 4.40 to 2.49 Å, 2 As–As from 4.22 to 2.50 Å and 1 In–In from 4.21 to 3.06 Å.", "The crystal's gap in r²SCAN+rVV10 is 0.21 eV, and the vacancy leaves no level deep in it, and no free electrons or holes.", "A learned potential (PET-OMat) gave DFT its first guess. It also pushed the atoms around this vacancy to look for other minima, and the lowest that it reached in that way led DFT to the form that counts. Such a search can miss a still lower one. Five further starting structures for DFT had a new bond or two between the vacancy's anions, or one anion moved into the empty site. Those gave no clearly lower form. Also relaxed: the same site from the undistorted crystal, 1.55 eV higher (its largest move is As's 0.33 Å); the same site from a starting structure with bonded anions, 1.56 eV higher (its largest move is As's 0.94 Å and its shortest new contact is As–As at 2.57 Å); the same site from a starting structure with bonded anions, 1.72 eV higher (its largest move is As's 0.92 Å and its shortest new contact is As–As at 2.57 Å).", "The remaining notes are on the crystal's structure and ground state.", "In r²SCAN+rVV10, a gap as narrow as this crystal's is often half the real one, or less."]}, "run_times": {"this_property": ["The learned potential PET-OMat, relaxations of a supercell with a vacancy (63 atoms, 1 defect position): 25 s on 16 vCPUs (AMD EPYC).", "r²SCAN+rVV10 relaxation in a fixed cell, 9 runs (9 k-points): from 29 s (63 atoms, 6 steps) to 2.0 min (63 atoms, spin-polarised, 4 steps) on 16 vCPUs, summing to 9.3 min.", "r²SCAN+rVV10 single point, 16 runs (63 atoms): from 29 s (9 k-points) to 2.7 min (32 k-points) on 16 vCPUs, summing to 19 min.", "r²SCAN+rVV10 single point (8 atoms, 72 k-points): 8 s on 4 vCPUs (Intel Xeon 6975P-C).", "Together these used 7.8 vCPU-hours.", "Its runs, timed or not, include those on the perfect crystal, but not any shared ones behind its element's energy."]}}